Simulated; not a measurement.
{"formula": "BaPdV2O8", "space_group": "P-3", "property": "lattice thermal conductivity", "of": {"temperature_K": 600}, "method": {"name": "the phonons' Boltzmann equation with three-phonon, four-phonon and isotope scattering, and wave-like tunnelling between branches, on forces from r²SCAN", "program": "The DFT code, phono3py 4.13 and FourPhonon 1.3, with our own scripts for the force constants", "known_error": "In our test of r²SCAN near 300 K on 7 crystals with such strongly damped phonons, it was typically a factor of 1.4 from the measured value, and mostly too low."}, "notes": ["The crystal is taken as perfectly ordered, and any mixing of its elements on one kind of site, as in a solid solution, would usually lower the conductivity, and greatly if their masses differ widely.", "The conductivity is a mean over directions, for the perfect lattice as it is at 0 K, whether or not that survives to this temperature.", "The force constants were fitted to the forces in 118 randomly displaced supercells, with Born charges found by perturbation theory with r²SCAN.", "The strongest bonds set the cubic forces' share, which says little of a loosely held atom.", "The carriers' medians are weighted by the heat that each mode carries, and that of the free path needn't be the product of the other two. These medians follow whichever modes still carry the heat, so more scattering can raise them.", "Branches are counted from the lowest at each wavevector.", "The phonons' mesh has 847 wavevectors, and a listed mode's share of the heat is that of all its equivalent wavevectors together. The modes nearest Γ also stand for the longer waves that the mesh misses, so their shares, and those of the lowest frequencies, depend on the mesh. The four-phonon rates are sampled at random, so the lifetime and share of a mode that is scattered mostly that way can be far off.", "Tunnelling between branches is in the conductivity, and is left out of the shares of the heat and of the medians.", "An element's sites are numbered in the order in which the structure lists them.", "Wavevectors q are in the reciprocal axes of the conventional cell.", "The remaining notes are on the crystal's structure and ground state.", "In our tests on thirteen oxides of pentavalent V, the gap in r²SCAN was from 13% narrower than the measured one to 30% wider, and more often wider."], "caution": "Some of these results are doubtful; see the notes after them.", "values": {"conductivity_W_per_m_K": 1.6, "conductivity_by_axis_W_per_m_K": {"a": 1.7, "b": 1.7, "c": 1.2}, "isotopically_pure_conductivity_W_per_m_K": 1.6, "conductivity_in_100_nm_grains_W_per_m_K": 1.4, "conductivity_by_axis_within_one_100_nm_grain_W_per_m_K": {"a": 1.6, "b": 1.6, "c": 1.1}, "frequency_below_which_heat_is_carried_in_100_nm_grains_cm-1": {"50%": 83, "90%": 747}, "percent_of_heat_by_the_lowest_three_branches_in_100_nm_grains": 48, "lattice_thermal_diffusivity_mm2_per_s": 0.59, "isochoric_heat_capacity_MJ_per_m3_K": 2.65, "heat_carriers": {"median_free_path_nm": 2.8, "median_speed_km_per_s": 2.3, "median_lifetime_ps": 1.5, "percent_of_heat_capacity_that_carries_half_the_heat": 1.7}, "frequency_below_which_heat_is_carried_cm-1": {"50%": 62, "90%": 514}, "percent_of_heat_by_frequency_cm-1": {"0 to 100": 60, "100 to 200": 11, "200 to 300": 9, "300 to 400": 5, "400 to 500": 4, "500 to 600": 1, "600 to 700": 0, "700 to 800": 5, "over 800": 5}, "percent_of_heat_by_branch": {"1": 21, "2": 15, "3": 19, "4": 3, "5": 4, "6": 2, "7 to 36": 36}, "modes_that_carry_the_most_heat": [{"branch": 1, "at": "q = (1/11, 0, 0)", "equivalent_wavevectors": 6, "frequency_cm-1": 18, "speed_km_per_s": 2.6, "lifetime_ps": 34, "percent_of_heat": 6.7}, {"branch": 3, "at": "q = (1/11, 0, 0)", "equivalent_wavevectors": 6, "frequency_cm-1": 28, "speed_km_per_s": 4.1, "lifetime_ps": 12, "percent_of_heat": 5.9}, {"branch": 2, "at": "q = (1/11, 0, 0)", "equivalent_wavevectors": 6, "frequency_cm-1": 20, "speed_km_per_s": 3.1, "lifetime_ps": 8.6, "percent_of_heat": 2.3}, {"branch": 1, "at": "q = (0, 1/11, 1/7)", "equivalent_wavevectors": 6, "frequency_cm-1": 21, "speed_km_per_s": 2.2, "lifetime_ps": 15, "percent_of_heat": 1.9}, {"branch": 3, "at": "q = (1/11, 0, 1/7)", "equivalent_wavevectors": 6, "frequency_cm-1": 44, "speed_km_per_s": 4.3, "lifetime_ps": 4.1, "percent_of_heat": 1.8}, {"branch": 2, "at": "q = (0, 1/11, 1/7)", "equivalent_wavevectors": 6, "frequency_cm-1": 29, "speed_km_per_s": 2.8, "lifetime_ps": 8.9, "percent_of_heat": 1.8}, {"branch": 1, "at": "q = (1/11, 0, 1/7)", "equivalent_wavevectors": 6, "frequency_cm-1": 21, "speed_km_per_s": 2.3, "lifetime_ps": 13, "percent_of_heat": 1.6}, {"branch": 3, "at": "q = (0, 1/11, 1/7)", "equivalent_wavevectors": 6, "frequency_cm-1": 41, "speed_km_per_s": 4.2, "lifetime_ps": 3.8, "percent_of_heat": 1.6}], "heat_capacity_weighted_anharmonic_linewidth_percent_of_frequency": 5.6, "cubic_forces_at_classical_thermal_displacements_percent_of_harmonic": 21, "four_phonon_percent_of_heat_carrying_phonons_scattering": 20, "tunnelling_percent_of_conductivity": 31}, "structure": {"cell": {"a": 5.148, "c": 7.414}, "sites": [["Ba", "1a", 0, 0, 0], ["Pd", "1b", 0, 0, 0.5], ["V", "2d", "1/3", "2/3", 0.2785], ["O", "2d", "1/3", "2/3", 0.0553], ["O", "6g", 0.0368, 0.3176, 0.3366]], "relaxed_in": "r²SCAN", "starting_structure": "a calculated one from the Alexandria database"}, "ground_state": {"method": "r²SCAN", "program": "dft", "energy_above_hull_meV_per_atom": 23, "magnetic_order": "none"}, "notes_on_the_results": {"notes": ["The conductivity would be 20% higher without four-phonon scattering, and unchanged in the relaxation-time approximation.", "Our own correction for the longest sound waves, which phono3py's mesh samples poorly, gives 8% of the conductivity.", "The grains' walls are taken to scatter every phonon. The conductivity in grains includes 0.48 W/(m K) of tunnelling, which was calculated again with the walls' scattering added to the modes' widths. The values by axis within one grain include tunnelling.", "Tunnelling isn't calculated again for the mean values without four-phonon scattering and with one isotope of each element, but is held at 0.48 W/(m K).", "By the fitted force constants, the lowest optical mode at Γ is 80 cm⁻¹, moving the atoms mostly perpendicular to c, with 71% of its kinetic energy on Ba, 11% on O and 11% on Pd; and the lowest mode of the waves that double the cell, at A, is 55 cm⁻¹, moving the atoms mostly perpendicular to c, with 79% of its kinetic energy on Ba and 15% on O (13% on O2). A mode can be low because its atoms are heavy, so these shares needn't show which atom is held most loosely.", "At 600 K its phonons are strongly damped. Heat then also shifts their frequencies, which is left out, and can change the value by a third or more.", "A separate calculation of its harmonic spectrum, by frozen waves, found no imaginary mode at its own wavevectors."]}, "run_times": {"this_property": ["Drawing of randomly displaced supercells: 1 s on 4 vCPUs (Intel Xeon).", "r²SCAN single point, 74 runs: from 10 s (36 atoms, 2×2×2 k-mesh) to 31 s (48 atoms, 2×2×2 k-mesh) on 4 vCPUs (AMD EPYC), summing to 25 min.", "r²SCAN single point, 48 runs (60 atoms): from 8 s (6 k-points) to 13 s (2×2×2 k-mesh) on 16 vCPUs (AMD EPYC), summing to 8.3 min.", "r²SCAN DFPT permittivity and Born charges with their ground state (12 atoms, 81 k-points, further k-points of its own for the field's response): 10 s on 16 vCPUs (AMD EPYC).", "phono3py and FourPhonon, phonon Boltzmann transport with three-phonon scattering and randomly sampled four-phonon processes, after a fit of force constants to given forces (12 atoms, 847 three-phonon q-points): 5.2 min on 16 vCPUs (AMD EPYC).", "Together these used 5.3 vCPU-hours."]}}